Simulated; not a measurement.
{"formula": "V2Pd3Au2", "space_group": "P-1", "property": "electric field gradients and quadrupole couplings", "method": {"name": "r²SCAN", "program": "our DFT code", "known_error": "These runs use our DFT code's usual PAW data, as the ground state did."}, "notes": ["The gradients are for atoms at rest. Vzz is the tensor's principal value of largest size. A coupling is the size of eQVzz/h, for the isotope's tabulated quadrupole moment Q (Stone, IAEA, INDC(NDS)-0833, 2021). A site's number counts its element's sites in the structure's order.", "Spin–orbit coupling is left out, which can move the gradients at and beside Au. In our tests it moved some heavy elements' by next to nothing, and Bi's in Bi₂Se₃ by over half.", "The gradients are those of the magnetic state, whose order, uneven filling of the orbitals or slight distortion can give a site a gradient or an asymmetry that the structure's symmetry forbids. Where it makes a site's atoms differ, the largest is given. An NQR line leaves out the hyperfine field of that order, which would split it."], "caution": "Some of these results are doubtful; see the notes after them.", "values": {"sites": {"V": {"Vzz_1e21_V_per_m2": 1.99, "asymmetry": 0.76, "isotope": "51V", "quadrupole_coupling_size_MHz": 2.5, "highest_NQR_line_MHz": 0.503}, "Pd1": {"Vzz_1e21_V_per_m2": 6.9, "asymmetry": 0.14, "isotope": "105Pd", "quadrupole_coupling_size_MHz": 110, "highest_NQR_line_MHz": 32.9}, "Pd2": {"Vzz_1e21_V_per_m2": 6.15, "asymmetry": 0.11, "isotope": "105Pd", "quadrupole_coupling_size_MHz": 98.1, "highest_NQR_line_MHz": 29.4}, "Au": {"Vzz_1e21_V_per_m2": 4.51, "asymmetry": 0.79, "Vzz_axis": "at 54° to its shortest bond (to Pd)", "isotope": "197Au", "quadrupole_coupling_size_MHz": 59.6, "highest_NQR_line_MHz": 32.8}}}, "structure": {"cell": {"a": 2.795, "b": 4.767, "c": 8.485, "alpha": 84.48, "beta": 89.72, "gamma": 73.38}, "sites": [["V", "2i", 0.2993, 0.4342, 0.1349], ["Pd", "1a", 0, 0, 0], ["Pd", "2i", 0.4224, 0.15, 0.7283], ["Au", "2i", 0.1389, 0.7175, 0.5792]], "relaxed_in": "r²SCAN", "starting_structure": "a calculated one from the Alexandria database"}, "ground_state": {"method": "r²SCAN", "program": "our DFT code", "energy_above_hull_meV_per_atom": null, "magnetic_order": "antiferromagnetic"}, "notes_on_the_results": {"notes": ["By Löwdin's projections in our DFT code, Au's d orbitals hold 9.70 electrons, and dxy + dx²−y² − (dxz + dyz)/2 − dz² is +0.02, with z along the axis of Vzz. These counts move charge from anions to cations, so they compare only between sites with like neighbours, and to about 0.03 electron. A positive imbalance makes Vzz more positive, but uneven p orbitals, which aren't counted, often outweigh it.", "The gradient at Pd1 and Pd2 is what is left of large parts that cancel. In our repeats of gradients over 0.3 × 10²¹ V/m² that passed our other checks, our DFT code's and VASP's sizes differed by over a quarter at 3 of 36 sites of Pd.", "The gradient at Au is less sure than the known error says. Those of linear gold(I) were 11 to 38% too small, and those of square-planar gold(III) up to 1.9 mm/s off, most of all where the measured one is near zero.", "At V, Pd1 and Pd2, a coarser mesh of k-points may change the gradient by up to a quarter, or by 0.04 × 10²¹ V/m² where it is small.", "The remaining notes are on the crystal's structure and ground state.", "The crystal's relaxation began in space group C2/m with 7 atoms in the primitive cell, and didn't keep that symmetry.", "Only some starts reach its moments, and DFT often gives such a metal moments that the real one lacks, so this one's may not be real.", "We don't give the energy above the hull, which is in doubt."]}, "run_times": {"this_property": ["Our DFT code, r²SCAN single point with electric field gradients (14 atoms, 936 k-points, spin-polarised): 5.2 min on 16 vCPUs (Intel Xeon).", "Our DFT code, r²SCAN single point with electric field gradients on a coarser k-mesh as a check (14 atoms, 440 k-points, spin-polarised): 2.3 min on 16 vCPUs (Intel Xeon).", "Our DFT code, r²SCAN single point (14 atoms, 480 k-points, spin-polarised): 4.3 min on 16 vCPUs (Intel Xeon).", "Together these used 3.1 vCPU-hours."]}}